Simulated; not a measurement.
{"formula": "CeNi4Cd", "space_group": "F-43m", "property": "plasma frequency and Fermi velocity", "method": {"name": "r²SCAN", "program": "The DFT code and BoltzTraP2 26.3.1", "known_error": "In our tests on 28 metals, its plasma frequencies missed the measured ones by 13% in the median and were mostly too high, most of all in the magnets Fe and FeSn, at 1.7 and 2.6 times the measured."}, "notes": ["BoltzTraP2 interpolated the bands from 220 irreducible k-points. The sums over the Fermi surface are at 300 K, without spin–orbit coupling. The plasma frequency is Drude's, unscreened. All electrons are taken to have one mean free path λ, which isn't calculated. Correlations that make electrons heavier are left out.", "These are the figures of the magnetic order that is given, and can change much with that order.", "Where Ce's 4f states lie at the Fermi level, their correlation can make the real velocity and plasma frequency far lower.", "The remaining notes are on the crystal's structure and ground state.", "r²SCAN leaves the 4f electron of trivalent Ce at the Fermi level, which can make an insulator a metal. A partly filled 4f shell has several states in r²SCAN, and a calculation can end in one that is up to 0.1 eV per atom above the lowest."], "caution": "The crystal's structure or ground state is in some doubt; see the notes after the results.", "structure": {"cell": {"a": 7.007}, "sites": [["Ce", "4a", 0, 0, 0], ["Ni", "16e", 0.6238, 0.6238, 0.6238], ["Cd", "4c", 0.25, 0.25, 0.25]], "relaxed_in": "r²SCAN", "starting_structure": "a measured one from the Crystallography Open Database"}, "values": {"plasma_frequency_eV": 1.48, "rms_fermi_velocity_1e5_m_per_s": 1.93, "resistivity_times_mean_free_path_1e-16_ohm_m2": 45.7, "spin_polarisation_of_current_percent": -26}, "ground_state": {"method": "r²SCAN", "program": "dft", "energy_above_hull_meV_per_atom": 0, "magnetic_order": "ferrimagnetic", "kind_of_order_is_decided_in_this_method": false}, "notes_on_the_results": {"notes": ["The mean plasma frequency is 0.90 eV for the majority spin and 1.17 eV for the minority spin, which add in squares. In these sums the two spins have 0.15 and 0.17 states per eV and atom, with root-mean-square velocities of 1.74 and 2.08 × 10⁵ m/s. With one relaxation time, the current's spin polarisation is 26%, in favour of the minority spin.", "The remaining notes are on the crystal's structure and ground state.", "DFT often gives a metal weak moments that the real one lacks, so this one's may not be real."]}, "run_times": {"this_property": ["r²SCAN single point with band energies, 2 runs (6 atoms, 1,024 k-points, spin-polarised): 90 s (bands at 45 k-points) and 1.7 min (bands at 84 k-points) on 4 vCPUs (AMD EPYC).", "r²SCAN single point with band energies, 3 runs (6 atoms, 1,024 k-points, spin-polarised): from 33 s (bands at 220 k-points) to 53 s (bands at 320 k-points) on 16 vCPUs (AMD EPYC), summing to 2.1 min.", "BoltzTraP2, band interpolation and Boltzmann transport, 3 runs (6 atoms, 14 bands): from 9 s (45 irreducible k-points) to 10 s (220 irreducible k-points) on 4 vCPUs (AMD EPYC), summing to 28 s.", "Together these used 48 vCPU-minutes."]}}